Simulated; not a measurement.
{"formula": "RbLi2AsSe4", "space_group": "I-42m", "property": "band gap", "method": {"name": "HSE06, without phonons or spin–orbit coupling, but for the values that name the coupling", "program": "dft", "known_error": "In our tests on 150 semiconductors to which it gave 1 to 4 eV, HSE06 missed the measured gap by 0.3 eV on average, and was up to about 1 eV too narrow in ionic ones."}, "notes": ["Coordinates of k are in the reciprocal axes of the conventional cell."], "structure": {"cell": {"a": 6.991, "c": 8.627}, "sites": [["Rb", "2a", 0, 0, 0], ["Li", "4d", 0, 0.5, 0.25], ["As", "2b", 0, 0, 0.5], ["Se", "8i", 0.1923, 0.1923, 0.3449]], "relaxed_in": "r²SCAN+rVV10", "starting_structure": "a calculated one from the Alexandria database"}, "values": {"band_gap_eV": 1.91, "gap_type": "direct", "valence_top_at": "zone-boundary point k = (0, 0, 1)", "conduction_bottom_at": "zone-boundary point k = (0, 0, 1)", "least_direct_gap_eV": 1.91, "band_gap_with_spin_orbit_eV": 1.87}, "ground_state": {"method": "r²SCAN+rVV10", "program": "dft", "energy_above_hull_meV_per_atom": 9, "band_gap_eV": 1.27, "magnetic_order": "none"}, "notes_on_the_results": {"notes": ["The gap with spin–orbit coupling is HSE06's, less the 0.04 eV that the coupling takes from the gap in r²SCAN on this structure."]}, "run_times": {"this_property": ["HSE06 single point with band energies (8 atoms, 4×4×4 k-mesh, bands at 1 k-point): 39 s on 16 vCPUs (Intel Xeon).", "r²SCAN single point, 2 runs (8 atoms): 16 s (75 k-points) and 19 s (192 k-points) on 4 vCPUs (Intel Xeon).", "r²SCAN single point with band energies, 2 runs (8 atoms, 75 k-points): 14 s (bands at 16 k-points) and 24 s (bands at 59 k-points) on 4 vCPUs (Intel Xeon).", "r²SCAN+SOC single point with band energies (8 atoms, 75 k-points, with a search for the band edges over many further k-points): 11 s on 16 vCPUs (AMD EPYC).", "Together these used 18 vCPU-minutes.", "Of these, the runs added for a study of the band edges with spin–orbit coupling (methods run: r²SCAN, r²SCAN+SOC) used 7.8 vCPU-minutes.", "A calculation may also rest on runs that weren't added for it."]}}